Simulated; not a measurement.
{"formula": "Zn2Ga3", "space_group": "C2/m", "property": "optical response and colour of a metal", "method": {"name": "r²SCAN", "program": "dft", "known_error": "In our tests on 21 metals, its reflectance near 633 nm missed the measured one by 4 percentage points in the median, but by 19 to 28 in copper, TiN and AuAl₂, and in an earlier test by 38 in VN."}, "notes": ["The spectrum is that of independent particles, without local fields or spin–orbit coupling. The free electrons' damping isn't calculated, but taken as 0.1 eV. The transitions between bands are smeared by 0.1 eV, and their lifetimes, which would smooth peaks and dips, are left out.", "A reflectance is a flat surface's at normal incidence, and the colour is that of its mirror reflection in daylight. They and ε are means over polarisations. The film is free-standing and has that mean ε, and the sunlight is AM1.5G. The sphere is far smaller than the wavelength, and a value for a range is a mean over photon energy.", "The lowest plasmon is taken as the first energy at which ε₁ rises through zero with an ε₂ under 2, or under 5 if that zero is sharp. The strongest peak of energy loss can lie far higher. Over 8 eV ε₁ often grazes zero, so the plasmon can be many eV wide, and another zero could have counted. Its energy hasn't been tested against measurement."], "caution": "The crystal's structure or ground state is in some doubt; see the notes after the results.", "values": {"unscreened_plasma_energy_of_free_electrons_eV": 10.8, "least_unscreened_plasma_energy_over_polarisations_eV": 9.83, "polarisation_of_plasmon_and_onset": "in the direction in which the crystal conducts best", "lowest_plasmon_eV": 13.3, "interband_onset_eV": null, "reflectance_percent": {"450 nm": 89, "550 nm": 87, "633 nm": 86, "650 nm": 86}, "permittivity_at_633_nm": {"ε1": -44, "ε2": 26}, "interband_ε2": {"0.5 eV": 136, "0.75 eV": 102, "1 eV": 70, "1.25 eV": 41, "1.5 eV": 31, "2 eV": 24, "3 eV": 7.2, "5 eV": 1.3}, "plasmonic_quality_−ε1/ε2_at_633_nm": 1.7, "colour_CIELAB": {"L*": 95, "a*": 0, "b*": -1, "C*": 1}, "sunlight_absorbed_by_an_opaque_piece_percent": 10, "daylight_through_a_10_nm_film_percent": 9, "width_of_hyperbolic_range_eV": 0.0, "absorption_of_a_small_sphere_in_water_um2_per_um3": {"400 to 700 nm": 3.4, "700 to 1350 nm": 0.84}, "mean_interband_ε2_from_800_to_2500_nm": 71}, "structure": {"cell": {"a": 10.189, "b": 2.651, "c": 7.417, "beta": 124.77}, "sites": [["Zn", "4i", 0.205, 0, 0.8127], ["Ga", "2a", 0, 0, 0], ["Ga", "4i", 0.4023, 0, 0.5872]], "relaxed_in": "r²SCAN", "starting_structure": "a calculated one from the Alexandria database"}, "ground_state": {"method": "r²SCAN", "program": "dft", "energy_above_hull_meV_per_atom": 112, "magnetic_order": "none"}, "notes_on_the_results": {"notes": ["The free electrons' plasma energy is 10.80 eV (11.6 at 19° from a, 10.9 along b and 9.8 at 54° from c). The plasmon is given for light polarised in the direction in which the crystal conducts best. With the transitions between bands, the lowest plasmon lies at 13.30 eV, where that polarisation's ε₁ rises through zero and ε₂, with the free electrons' part, is 0.29.", "For light polarised in the direction in which the crystal conducts best, the ε₂ of the transitions between bands is already over 1 at 0.3 eV, the lowest energy that is looked at, so no onset is given. A clear window, in which it stays under 1 just above the plasmon, is looked for only where the plasmon lies under 5 eV.", "At 633 nm, depending on the polarisation, the reflectance runs from 81 to 91%, a contrast of 10 points.", "The absorption of a small sphere of it in water has no strong, clear peak between 0.5 and 5 eV, but rises to 30 μm² per μm³ by 5 eV. The sphere's plasmon needs ε₁ near −3.5 and a small ε₂.", "The remaining notes are on the crystal's structure and ground state.", "Another structure of this formula, one from Alexandria in space group C2/m too, with much the same sites, lies 11 meV per atom below the crystal."]}, "run_times": {"this_property": ["r²SCAN single point with independent-particle optics (5 atoms, 756 k-points, 59 bands, k·p interpolation between the k-points): 2.1 min on 4 vCPUs (AMD EPYC)."]}}